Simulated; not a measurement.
{"formula": "Sc2Zn16Ge", "space_group": "R3m", "property": "orbital make-up of the electronic states", "method": {"name": "r²SCAN, with Löwdin's projections of the states", "program": "our DFT code", "known_error": "In our tests on 61 crystals, our DFT code and VASP agreed within 0.05 eV on a centre and 1 point on a share nine times in ten, but another choice of orbitals often changes a share by 10 to 60% of itself, and typically moves a centre by 0.1 eV, or by 0.3 for an early metal's d and 0.7 for a metal's p."}, "notes": ["Our DFT code projects the states on free atoms' orbitals, made orthogonal by Löwdin's method, and our own script averages over energy, so counts and shares are approximate.", "A shell's centre is the mean energy of the middle 80% of its filled states, over all its element's atoms, and its marks are the means around their 10% and 90% points. Its count includes its share of the bonds, so a formally empty shell has one too.", "In our tests against measurement (in arXiv:1505.05245 and arXiv:2007.11150), r²SCAN put the d states of Zn and Cd 1.6 to 3.2 eV too high.", "Energies are from the Fermi level, and states are counted down to −17 eV. A shell may have gaps between its marks, so its centre is a mean and needn't be a level. Weight in a distant band can pull a mark far out, and the centre too.", "Densities of states are of both spins, and are converged to about 5%, except beside narrow peaks and in dips. Those at the Fermi level are averaged over about 0.1 eV, so beside a steep edge they take in its tail.", "The d shell of Sc is wide enough to take in part of the neighbours' states, so its weight in the filled states and at the Fermi level can be too high."], "caution": "Some of these results are doubtful; see the notes after them.", "values": {"filled_shells": {"Sc 3d": {"electrons_per_atom": 2.3, "centre_eV": -1.86, "lower_mark_eV": -6.0, "upper_mark_eV": -0.4}, "Zn 3d": {"electrons_per_atom": 10.0, "centre_eV": -8.05, "lower_mark_eV": -8.8, "upper_mark_eV": -7.4}, "Ge 4s": {"electrons_per_atom": 1.8, "centre_eV": -8.86, "lower_mark_eV": -11.3, "upper_mark_eV": -3.9}, "Ge 4p": {"electrons_per_atom": 3.9, "centre_eV": -3.75, "lower_mark_eV": -8.4, "upper_mark_eV": -1.2}}, "states_at_the_fermi_level_per_eV_per_atom": 0.27, "mean_states_per_eV_per_atom_in_ranges_from_the_fermi_level": {"−1.5 to 0 eV": 0.28, "−0.3 to 0 eV": 0.22, "0 to 0.3 eV": 0.25, "0 to 1.5 eV": 0.35}, "shares_at_the_fermi_level_percent": {"Sc 3d": 32, "Ge 4p": 4, "Zn 3d": 2, "Ge 4s": 1, "the rest": 61}, "states_at_the_fermi_level_per_eV_per_atom_of_its_element": {"Sc 3d": 0.83, "Zn 3d": 0.007, "Ge 4s": 0.059, "Ge 4p": 0.19}}, "structure": {"cell": {"a": 8.85, "c": 12.711}, "sites": [["Sc", "3a", 0, 0, 0], ["Sc", "3a", 0, 0, 0.3383], ["Zn", "3a", 0, 0, 0.5751], ["Zn", "9b", 0.1622, 0.8378, 0.5028], ["Zn", "9b", 0.1629, 0.8371, 0.1612], ["Zn", "9b", 0.1751, 0.8249, 0.8451], ["Zn", "18c", 0.0003, 0.3166, 0.6695], ["Ge", "3a", 0, 0, 0.7739]], "relaxed_in": "r²SCAN", "starting_structure": "a calculated one from the Alexandria database"}, "ground_state": {"method": "r²SCAN", "program": "our DFT code", "energy_above_hull_meV_per_atom": 27, "magnetic_order": "none"}, "notes_on_the_results": {"notes": ["Within 1.5 eV of the Fermi level the density of states, per eV and atom and averaged over about 0.1 eV, is highest (0.70) at the upper end of that range. Within 1.5 eV of the Fermi level it is lowest (0.18) at −0.30 eV.", "The rest of the states lies in shells that aren't named, such as most elements' outer s, or in no orbital, as between the atoms. At the Fermi level it is so large that the named shells are a poor description. Most metals' empty p shells aren't projected on, so their neighbours' counts and shares take in part of that weight."]}, "run_times": {"this_property": ["Our DFT code, r²SCAN single point with density of states (19 atoms, 6×6×6 k-mesh, 10×10×10 k-mesh for the density of states): 94 s on 16 vCPUs (Intel Xeon)."]}}